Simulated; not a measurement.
{"material": "amorphous SiO₂/largely crystalline HfO₂ with an oxide layer of 50% Ba and 50% In, at 3.6×10¹⁴ cations/cm²", "family": "thinner and thicker dipole layers between amorphous silica and largely crystalline hafnia", "design": {"dopant": "Ba", "codopant": "In", "share": 50, "cations": 4}, "added_cations_1e14_per_cm2": {"Ba": 1.81, "In": 1.81}, "method": "Learned potentials made this structure. NEP89 quenched the two films, and PET-MAD relaxed them, and then, with every mass set to 25 u, melted the middle of the stack at 5000 K, held it at 3200 K for 4.5 ps, cooled it to 1400 K in 9 ps and then to 100 K, and relaxed it. r²SCAN at 500 eV (PAW, Γ point, dipole correction) then relaxed it for up to 12 steps, towards 0.12 eV/Å. Atoms tagged 0 stayed where the potentials put them, and those tagged 2 moved as one body. The undoped stacks' and crystalline oxides' values were calculated beforehand in the DFT code, with the same PAW files. A threshold shift is the vacuum step of a blank, which is the same stack with a layer of HfO₂, less this stack's. The blank's layer has as many cations as this one. What HSE06 adds to the blank is taken from a blank with eight. No cell was tested for whether bonds still join the silica to the hafnia.", "check_against_measurements": "At this dose the method failed its check. With La, Al and Y, mean shifts from the blank were 0.165 V off, where predicting no shift gives 0.166, though the three came out in the measured order. From the stack with no layer, which wasn't the check's zero, they were 0.05 V off. The measured values were interpolated or scaled from other doses, and the other elements and quantities are unchecked at this one. No measured shift was compared for Ba. No measured shift was compared for In.", "limits": "There is no silicon channel, gate metal or fixed charge, and the layer was put at the interface by hand. The potentials have no explicit long-range electrostatics. PET-MAD's energies favour large dipoles more than r²SCAN's do, so it probably exaggerates differences between layers. The slab's free faces can set its gap. The melt's height is fixed by an assumed volume for each oxide, which the added thickness mostly repeats.", "note": "This is one small glass. Its step scatters from glass to glass by 0.6 to 1.2 V, depending on the layer, so only the mean of many is a prediction. A state's shares are as the DFT code divides it among the atoms, and another division would give other shares.", "zero_of_the_shifts": "The blank only adds HfO₂ to HfO₂, which should shift nothing, yet its vacuum step lies 0.21 ± 0.05 V from that of the stack with no layer, for an unknown cause. So the zero of these shifts is unsure by about that much, and those from the blank were mostly more negative than the measured ones.", "threshold_shift_of_all_cells_V": {"mean": -0.468, "standard_error": 0.082, "cells": 128, "mean_from_the_stack_with_no_layer": -0.255}, "r2SCAN": {"vacuum_step_hafnia_less_silica_eV": -1.95, "slab_gap_eV": 2.99, "highest_filled_state_shares": {"O": 0.94, "Si": 0.04, "Hf": 0.0, "In": 0.0, "Ba": 0.01}, "lowest_empty_state_shares": {"O": 0.52, "Si": 0.04, "Hf": 0.06, "In": 0.37, "Ba": 0.0}, "threshold_shift_V": 1.291, "largest_force_left_eV_per_angstrom": 0.078, "dopants": {"Ba": {"effective_coordination_number": 5.82, "oxygen_bond_angstrom": 2.642, "share_of_its_oxygens_on_Si": 0.57, "share_of_its_oxygens_on_Hf": 0.5}, "In": {"effective_coordination_number": 4.36, "oxygen_bond_angstrom": 2.156, "share_of_its_oxygens_on_Si": 0.67, "share_of_its_oxygens_on_Hf": 0.56}}, "Si_O_Si_bridges": 42, "oxygens_on_one_Si": 12, "O_O_bonds": 0}, "structure_from_the_learned_potentials": {"cell_angstrom": [10.5, 10.5, 27.0], "elements": "O O Si O O Si O O O O Si Si O Si O O Si Si Si O Si O O O Si Si O O O O Si Si O O O O Si O O O O O Si O Si Si O Si O O O O Si O O O O O O O O Si O Si Si Si O O Si O O O O O Hf O O O O O O Hf Hf Hf Hf O Hf Hf O O O O O O O Hf O Hf O O O O O O Hf O Hf Hf O O Hf O Hf O O O O O Hf Hf Hf O O Hf O O O Hf O O O Hf Hf O O Hf O O O O Hf Hf O O In O O O O In O Ba Ba", "tags": "100111001101111001110010100101000110100000010100001100010110011111110101211221212111122111112222212112211222112221221111111122221112212212112222111111111", "positions_angstrom": [[10.08, 6.098, 10.242], [4.109, 6.675, 7.139], [1.584, 4.051, 7.662], [6.203, 10.162, 11.901], [6.798, 3.953, 10.579], [1.173, 5.758, 10.214], [2.352, 7.379, 5.386], [8.678, 5.124, 7.279], [2.848, 1.373, 9.888], [8.988, 3.363, 9.403], [1.629, 8.667, 6.106], [8.881, 6.756, 11.171], [0.932, 9.217, 10.165], [2.084, 8.514, 9.273], [2.462, 0.964, 13.542], [1.655, 8.47, 7.732], [7.398, 9.168, 8.195], [6.746, 9.99, 13.417], [6.7, 0.226, 10.481], [5.668, 5.522, 14.039], [3.836, 0.393, 5.964], [2.869, 3.189, 7.194], [3.58, 7.806, 16.204], [0.127, 3.354, 7.498], [1.769, 6.416, 13.022], [7.943, 5.652, 5.915], [7.91, 9.407, 5.095], [9.403, 8.273, 11.507], [6.96, 10.434, 7.275], [2.147, 6.958, 9.761], [5.672, 6.67, 7.559], [6.789, 10.482, 5.654], [5.194, 10.15, 5.414], [3.473, 9.308, 9.413], [1.365, 7.889, 12.431], [5.534, 3.272, 6.32], [0.379, 8.957, 11.665], [0.074, 8.82, 5.618], [6.182, 8.06, 8.254], [6.534, 6.389, 6.227], [7.602, 4.289, 5.043], [2.514, 9.981, 5.712], [3.943, 3.288, 5.964], [5.389, 0.592, 9.669], [9.007, 8.393, 5.821], [0.929, 0.45, 13.846], [3.984, 0.674, 7.569], [2.973, 6.073, 6.133], [8.116, 2.613, 6.946], [3.692, 1.853, 5.21], [8.902, 3.198, 12.134], [1.559, 4.451, 9.296], [9.042, 3.619, 7.793], [3.614, 4.779, 5.31], [7.008, 1.477, 5.01], [7.493, 6.555, 10.316], [8.846, 6.849, 5.268], [3.372, 6.185, 13.265], [5.145, 5.656, 11.339], [8.65, 8.45, 7.419], [5.913, 5.393, 8.527], [3.854, 0.407, 9.169], [7.647, 1.492, 10.682], [8.104, 3.022, 10.744], [4.57, 5.13, 12.82], [6.302, 5.429, 10.174], [0.383, 10.448, 12.343], [4.082, 3.582, 12.856], [7.038, 2.917, 5.78], [7.644, 9.655, 9.691], [1.665, 5.462, 6.884], [1.486, 5.34, 11.772], [0.598, 5.995, 21.984], [7.887, 0.517, 13.784], [2.572, 4.198, 17.871], [8.238, 7.737, 19.975], [5.518, 0.741, 20.17], [8.929, 3.502, 15.866], [8.283, 2.485, 21.93], [4.172, 9.515, 18.184], [0.593, 2.496, 21.989], [5.033, 9.442, 16.239], [2.5, 7.761, 17.919], [0.185, 2.384, 16.508], [0.144, 5.945, 16.191], [0.591, 9.498, 21.99], [6.991, 4.236, 21.557], [4.774, 6.059, 16.206], [9.356, 9.583, 18.311], [1.66, 9.624, 18.153], [6.051, 7.581, 15.786], [6.385, 4.831, 16.914], [8.239, 4.234, 19.972], [8.283, 9.482, 21.936], [5.518, 4.241, 20.167], [1.74, 7.747, 21.561], [0.268, 0.743, 20.173], [2.867, 0.832, 17.877], [2.988, 7.752, 19.974], [4.248, 0.986, 16.29], [0.115, 1.841, 14.293], [8.238, 0.733, 19.977], [5.518, 7.744, 20.169], [9.434, 2.493, 18.28], [5.369, 2.842, 16.644], [0.266, 7.746, 20.174], [4.403, 2.492, 20.456], [6.989, 7.737, 21.56], [1.512, 0.843, 16.346], [3.844, 4.206, 16.217], [1.738, 0.746, 21.564], [8.288, 5.981, 21.93], [9.654, 2.49, 20.459], [6.891, 2.37, 17.836], [5.842, 2.489, 21.984], [3.034, 9.498, 21.935], [5.356, 10.188, 14.315], [0.609, 9.633, 14.711], [8.162, 4.069, 17.697], [0.253, 9.738, 16.668], [7.425, 6.659, 14.122], [1.58, 2.475, 18.152], [1.604, 5.942, 17.968], [8.089, 0.691, 17.887], [2.989, 4.244, 19.971], [3.039, 5.996, 21.925], [3.036, 2.499, 21.933], [9.656, 5.99, 20.458], [8.78, 6.441, 15.52], [9.331, 0.735, 16.354], [4.189, 6.112, 18.176], [9.652, 9.493, 20.462], [6.987, 0.736, 21.561], [6.71, 9.995, 17.117], [5.845, 5.99, 21.981], [4.406, 5.993, 20.453], [9.377, 5.618, 18.066], [0.268, 4.241, 20.173], [1.103, 4.14, 16.302], [0.654, 7.783, 16.739], [1.743, 4.244, 21.559], [4.401, 9.493, 20.46], [5.841, 9.489, 21.988], [2.989, 0.75, 19.978], [8.491, 2.397, 14.031], [0.973, 6.108, 14.372], [4.126, 2.57, 18.34], [8.536, 6.074, 12.599], [6.061, 2.52, 14.818], [4.327, 1.702, 13.947], [7.29, 8.49, 13.596], [7.742, 7.613, 17.626], [1.477, 2.519, 11.418]]}, "structure_after_r2SCAN": {"cell_angstrom": [10.5, 10.5, 27.0], "elements": "O O Si O O Si O O O O Si Si O Si O O Si Si Si O Si O O O Si Si O O O O Si Si O O O O Si O O O O O Si O Si Si O Si O O O O Si O O O O O O O O Si O Si Si Si O O Si O O O O O Hf O O O O O O Hf Hf Hf Hf O Hf Hf O O O O O O O Hf O Hf O O O O O O Hf O Hf Hf O O Hf O Hf O O O O O Hf Hf Hf O O Hf O O O Hf O O O Hf Hf O O Hf O O O O Hf Hf O O In O O O O In O Ba Ba", "tags": "100111001101111001110010100101000110100000010100001100010110011111110101211221212111122111112222212112211222112221221111111122221112212212112222111111111", "positions_angstrom": [[10.229, 6.126, 10.129], [4.109, 6.675, 7.139], [1.584, 4.051, 7.662], [6.211, 10.408, 11.872], [6.876, 3.983, 10.614], [1.31, 5.763, 10.146], [2.352, 7.379, 5.386], [8.678, 5.124, 7.279], [2.853, 1.339, 9.911], [9.047, 3.45, 9.404], [1.629, 8.667, 6.106], [9.016, 6.732, 11.06], [1.019, 9.162, 10.105], [2.19, 8.491, 9.232], [2.67, 0.909, 13.376], [1.655, 8.47, 7.732], [7.398, 9.168, 8.195], [6.885, 9.875, 13.254], [6.727, 0.306, 10.394], [5.852, 5.428, 13.916], [3.836, 0.393, 5.964], [2.869, 3.189, 7.194], [3.79, 7.721, 16.023], [0.127, 3.354, 7.498], [1.939, 6.397, 12.93], [7.943, 5.652, 5.915], [7.91, 9.407, 5.095], [9.535, 8.228, 11.481], [6.96, 10.434, 7.275], [2.316, 6.931, 9.695], [5.672, 6.67, 7.559], [6.789, 10.482, 5.654], [5.194, 10.15, 5.414], [3.565, 9.301, 9.383], [1.552, 7.873, 12.347], [5.534, 3.272, 6.32], [0.51, 8.914, 11.609], [0.074, 8.82, 5.618], [6.182, 8.06, 8.254], [6.534, 6.389, 6.227], [7.602, 4.289, 5.043], [2.514, 9.981, 5.712], [3.943, 3.288, 5.964], [5.413, 0.676, 9.605], [9.007, 8.393, 5.821], [1.15, 0.392, 13.71], [3.984, 0.674, 7.569], [2.973, 6.073, 6.133], [8.116, 2.613, 6.946], [3.692, 1.853, 5.21], [8.994, 3.092, 12.106], [1.64, 4.421, 9.279], [9.042, 3.619, 7.793], [3.614, 4.779, 5.31], [7.008, 1.477, 5.01], [7.618, 6.543, 10.222], [8.846, 6.849, 5.268], [3.528, 6.117, 13.234], [5.235, 5.709, 11.274], [8.65, 8.45, 7.419], [5.913, 5.393, 8.527], [3.874, 0.417, 9.16], [7.738, 1.524, 10.501], [8.178, 3.04, 10.72], [4.719, 5.08, 12.719], [6.392, 5.445, 10.131], [0.517, 10.418, 12.244], [4.272, 3.525, 12.725], [7.038, 2.917, 5.78], [7.623, 9.637, 9.704], [1.665, 5.462, 6.884], [1.632, 5.332, 11.694], [0.844, 5.92, 21.776], [8.142, 0.237, 13.692], [2.81, 4.143, 17.668], [8.485, 7.662, 19.767], [5.764, 0.666, 19.962], [9.149, 3.452, 15.707], [8.529, 2.41, 21.722], [4.408, 9.442, 18.007], [0.839, 2.421, 21.781], [5.25, 9.35, 16.082], [2.713, 7.677, 17.733], [0.414, 2.338, 16.327], [0.32, 5.881, 16.052], [0.837, 9.423, 21.782], [7.237, 4.161, 21.349], [4.985, 5.986, 15.985], [9.58, 9.508, 18.111], [1.904, 9.558, 17.957], [6.27, 7.516, 15.589], [6.601, 4.751, 16.716], [8.485, 4.159, 19.764], [8.529, 9.407, 21.728], [5.764, 4.166, 19.959], [1.987, 7.672, 21.353], [0.514, 0.668, 19.965], [3.095, 0.774, 17.674], [3.235, 7.678, 19.766], [4.477, 0.919, 16.105], [0.319, 1.778, 14.146], [8.485, 0.658, 19.769], [5.764, 7.669, 19.961], [9.66, 2.416, 18.091], [5.581, 2.757, 16.412], [0.512, 7.671, 19.966], [4.649, 2.417, 20.248], [7.235, 7.662, 21.352], [1.73, 0.785, 16.165], [4.07, 4.128, 15.999], [1.985, 0.671, 21.356], [8.534, 5.906, 21.722], [9.9, 2.416, 20.251], [7.112, 2.284, 17.592], [6.088, 2.414, 21.776], [3.28, 9.423, 21.727], [5.534, 10.08, 14.197], [0.864, 9.557, 14.558], [8.359, 3.987, 17.514], [0.482, 9.669, 16.496], [7.6, 6.579, 13.941], [1.82, 2.416, 17.965], [1.811, 5.865, 17.819], [8.313, 0.612, 17.688], [3.236, 4.169, 19.763], [3.285, 5.921, 21.717], [3.282, 2.424, 21.725], [9.902, 5.915, 20.25], [8.978, 6.452, 15.333], [9.543, 0.675, 16.157], [4.4, 6.019, 17.973], [9.898, 9.418, 20.254], [7.234, 0.661, 21.354], [6.939, 9.909, 16.936], [6.092, 5.915, 21.773], [4.652, 5.918, 20.245], [9.58, 5.551, 17.878], [0.514, 4.166, 19.965], [1.329, 4.09, 16.123], [0.875, 7.713, 16.579], [1.99, 4.169, 21.351], [4.648, 9.418, 20.252], [6.087, 9.414, 21.78], [3.235, 0.675, 19.77], [8.612, 2.184, 13.955], [1.113, 6.061, 14.242], [4.373, 2.514, 18.131], [8.716, 5.96, 12.451], [6.33, 2.382, 14.59], [4.58, 1.579, 13.656], [7.248, 8.311, 13.178], [7.952, 7.542, 17.438], [1.455, 2.548, 11.386]]}, "run_times": ["melt and quench of 2 cells with the learned potential PET-MAD, 64 runs (153 atoms): 2,117 to 4,718 s each on 4 vCPUs (AMD EPYC, Intel Xeon).", "r²SCAN relaxation, 128 runs (153 atoms): 93 to 873 s each on 16 vCPUs (AMD EPYC, Intel Xeon).", "HSE06 single point, 4 runs (153 atoms): 339 to 853 s each on 16 vCPUs (AMD EPYC, Intel Xeon)."]}